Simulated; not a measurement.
{"formula": "RbKCeF6", "space_group": "P-31c", "property": "refractive index and optical absorption", "method": {"name": "r²SCAN by independent particles, moved to HSE06's gap, without excitons, local fields, phonons or spin–orbit coupling", "program": "dft", "known_error": "In our tests on 54 crystals with direct gaps over 1.2 eV, it missed the refractive index measured below the gap by 3% on average, while Abbe numbers were about a quarter too high, and absorption near the edge was often only half the measured."}, "notes": ["r²SCAN misplaces the f levels of Ce, so the transitions from or to them are unreliable.", "The onsets share the error of HSE06's gap. In our three tests on gaps that end in an empty f level, HSE06 without spin–orbit coupling lay 0 to 1.1 eV above the measured optical gap.", "The remaining notes are on the crystal's structure and ground state.", "The gap of a halide in r²SCAN is typically 25 to 35% too narrow, by our tests."], "caution": "Some of these results are doubtful; see the notes after them.", "values": {"refractive_index_at_long_wavelengths": 1.42, "electronic_permittivity": 2.03, "refractive_index_at_589_nm": 1.44, "refractive_index_at_589_nm_by_polarisation": {"across c": 1.45, "along c": 1.41}, "birefringence_at_long_wavelengths": 0.03, "birefringence_at_589_nm": 0.032, "abbe_number": 50, "onset_of_direct_absorption_at_1_per_μm_eV": 5.83, "onset_above_band_gap_eV": 0.28, "onset_of_direct_absorption_at_10_per_μm_eV": 6.01, "direct_absorption_at_589_nm_per_μm": 0, "efficiency_of_an_ideal_solar_cell_0.5_μm_thick_by_direct_absorption_percent": 0.0}, "structure": {"cell": {"a": 6.642, "c": 10.296}, "sites": [["Rb", "2b", 0, 0, 0], ["K", "2c", "1/3", "2/3", 0.25], ["Ce", "2d", "2/3", "1/3", 0.25], ["F", "12i", 0.0537, 0.3928, 0.6385]], "relaxed_in": "r²SCAN", "starting_structure": "a calculated one from the Alexandria database"}, "ground_state": {"method": "r²SCAN", "program": "dft", "energy_above_hull_meV_per_atom": 75, "magnetic_order": "none"}, "notes_on_the_results": {"notes": ["Every transition is moved up by 1.97 eV, which makes the least direct gap 5.56 eV, as in HSE06. That is also its band gap.", "The transition across r²SCAN's least direct gap, at M, is forbidden or nearly so: its Kane energy 2|p|²/m is under 0.01 eV. The first transition at that point whose mean Kane energy is 1 eV or more lies 2.57 eV higher.", "The polarisations' onsets lie close together: their spread, from where one reaches 1 per μm to where all do, is 0.04 eV.", "Up to 13 eV, the mean ε₂, smoothed by 0.1 eV, has 5 peaks, of which the lowest in energy and the most prominent are 1.4 at 6.1 eV, 2.5 at 7.2 eV, 2.6 at 8.1 eV and 2.7 at 12.0 eV.", "Spin–orbit coupling, which is left out, narrows the least direct gap by 0.17 eV, and may move the onsets by as much."]}, "run_times": {"this_property": ["HSE06 single point with band energies (18 atoms, 18 k-points, bands at 2 k-points): 63 s on 16 vCPUs (Intel Xeon).", "r²SCAN single point with independent-particle optics (18 atoms, 48 k-points, 170 bands, k·p interpolation between the k-points): 1.9 min on 4 vCPUs (Intel Xeon).", "r²SCAN single point with independent-particle optics (18 atoms, 48 k-points, 1 k-point for the optics, 63 empty bands): 55 s on 4 vCPUs (Intel Xeon).", "Together these used 28 vCPU-minutes."]}}